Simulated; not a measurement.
{"formula": "Pt3IrO8", "space_group": "P6_3mc", "property": "band gap and magnetic moments under pressure", "method": {"name": "r²SCAN, from cells of slightly less and more volume with the shape and atoms relaxed, at 0 K", "program": "The DFT code (and the DFT code for the ground state's spin–orbit coupling)", "known_error": "In our tests of r²SCAN on nine mostly stiff crystals without moments, the gap's dE/d ln V was on average 1.0 eV from the measured one and its dE/dP 7 meV per GPa, though a soft crystal's error per GPa can be many times that, and those tests say nothing of a magnet's slopes."}, "notes": ["The slopes leave out spin–orbit coupling, which can change them.", "The remaining notes are on the crystal's structure and ground state.", "The magnetic orders were compared without spin–orbit coupling, which is strong on Ir, and can change which is lowest.", "r²SCAN can choose the wrong magnetic order, or give one to a crystal that really has none."], "caution": "Some of these results are doubtful; see the notes after them.", "values": {"gap_slope_with_pressure_meV_per_GPa": -3.0, "gap_slope_with_log_volume_eV": 0.42, "least_direct_gap_slope_with_log_volume_eV": 0.53, "log_moment_slope_with_log_volume": -0.22, "hydrostatic_bulk_modulus_GPa": 142}, "structure": {"cell": {"a": 6.108, "c": 8.89}, "sites": [["Pt", "6c", 0.1674, 0.8326, 0], ["Ir", "2b", "1/3", "2/3", 0.2846], ["O", "2a", 0, 0, 0.1088], ["O", "2b", "1/3", "2/3", 0.8908], ["O", "6c", 0.163, 0.837, 0.3846], ["O", "6c", 0.477, 0.523, 0.1317]], "relaxed_in": "r²SCAN", "starting_structure": "a calculated one from the Alexandria database"}, "ground_state": {"method": "r²SCAN", "program": "The DFT code, and the DFT code for spin–orbit coupling, in r²SCAN's locally collinear form", "energy_above_hull_meV_per_atom": 120, "band_gap_eV": 0.39, "band_gap_with_spin_orbit_eV": 0.31, "magnetic_order": "antiferromagnetic"}, "notes_on_the_results": {"notes": ["With 1% less and more volume (steps of 0.01 in ln V), and the shape and atoms relaxed, in the same magnetic order, the pressure changes by +1.44 and −1.40 GPa, which is a bulk modulus of 142 GPa. Each 1% of volume changes a by 0.19% and c by 0.61%.", "The r²SCAN gap changes by −4 meV when squeezed and by +4 meV when stretched, so dE/d ln V is 0.42 eV and dE/dP is −3.0 meV per GPa.", "The least direct gap changes by −6 meV when squeezed and by +5 meV when stretched, so its dE/d ln V is 0.53 eV and its dE/dP is −3.7 meV per GPa.", "The integral of the spin density's size, which is 0.08 μB per atom, changes by +0.23% when squeezed and by −0.20% when stretched, so d ln m/d ln V is −0.22.", "A slope of under 1 eV in the volume is within the method's error, so even its sign is unsure.", "The remaining notes are on the crystal's structure and ground state.", "Without a U, the gap in r²SCAN of a compound with moments on an open d shell can be several times too narrow.", "The two runs' gaps are 0.31 eV with the coupling and 0.40 eV without it. The gap with the coupling is given as it stands, so its difference from the ground state's own gap includes the change of PAW data.", "With spin–orbit coupling, Ir's spin density can point many ways within each atom, and r²SCAN has no unique form for that. The run with it takes the locally collinear form, which follows the spin's direction at each point. The gap and Ir's spin can depend strongly on that choice, and on the code. The projected form, which is the DFT code's default and takes only the spin along one axis, tends to give narrower gaps, and the multicollinear form wider ones. None is known to be the most accurate."]}, "run_times": {"this_property": ["r²SCAN relaxation in a fixed cell, 5 runs (24 atoms, 180 k-points, spin-polarised): from 47 s (1 step) to 2.1 min (5 steps) on 16 vCPUs (Intel Xeon), summing to 6.5 min.", "r²SCAN single point with band energies, 3 runs (24 atoms, 180 k-points, bands at 38 k-points, spin-polarised): 27 to 71 s each on 16 vCPUs, summing to 2.2 min.", "Together these used 2.3 vCPU-hours."]}}